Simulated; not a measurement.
{"formula": "TiVF6", "space_group": "R-3", "property": "magnetocrystalline anisotropy and orbital moments", "method": {"name": "r²SCAN with spin–orbit coupling, by second variation with a local stand-in for r²SCAN's exchange–correlation kernel in the spins' response", "program": "dft", "known_error": "Our tests hardly cover such a crystal, and so don't give its error."}, "notes": ["Orbital moments are means over a site's atoms, within atomic spheres, in second variation, and positive where parallel to the atom's spin.", "The finest k-mesh has 1,000 points, with 71 empty bands and a smearing of 0.05 eV.", "The anisotropy is for 0 K, and includes the dipolar energy. We haven't tested the orbital moments against measurements.", "The remaining notes are on the crystal's structure and ground state.", "In our tests on five chlorides and bromides, the gap in r²SCAN with a U was up to 1.5 eV too narrow. We have tested no fluoride, whose gap may be several eV too narrow.", "r²SCAN+U can choose the wrong magnetic order, or give one to a crystal that really has none."], "caution": "Some of these results are doubtful; see the notes after them.", "values": {"anisotropy_constant_MJ_per_m3": -0.018, "anisotropy_energy_meV_per_magnetic_atom": -0.012, "easy_plane_at_right_angles_to": "c", "direction_is_clear_of_the_known_error": false, "spin_magnetisation_T": 0.32, "orbital_moments_μB": {"spins along c": {"Ti": -0.006, "V": -0.03}, "spins along a": {"Ti": -0.007, "V": -0.031}}}, "structure": {"cell": {"a": 5.308, "c": 13.62}, "sites": [["Ti", "3a", 0, 0, 0], ["V", "3b", 0, 0, 0.5], ["F", "18f", 0.0127, 0.421, 0.7468]], "relaxed_in": "r²SCAN+U (U = 1.4 eV on Ti and 1 eV on V)", "starting_structure": "a calculated one from the Alexandria database"}, "ground_state": {"method": "r²SCAN+U", "program": "dft", "energy_above_hull_meV_per_atom": 0, "magnetic_order": "ferromagnetic"}, "notes_on_the_results": {"notes": ["These values may be far off, even in sign, since it is an insulator whose Ti has 0 of one spin's d orbitals, and none of the other's, over 80% full.", "Spin–orbit coupling is added to the collinear state by second variation. In r²SCAN the spin moments within atomic spheres are Ti 0.26, V 2.05 μB. This calculation leaves out the U, so its moments and gap differ from the ground state's. Without spin–orbit coupling, and on a rough k-mesh, the gap is about 0.6 eV.", "The spins come out lying in the plane at right angles to c. Along c they cost 0.0122 meV per magnetic atom more, so K = −0.0177 MJ/m³, to within about 0.0002 from the k-points and their smearing. K is less than semilocal functionals usually miss by in an insulator, so which direction is easier isn't settled.", "In meV per magnetic atom, the energy along a less that along c is made of −0.0120 from spin–orbit coupling in second variation and −0.0002 from the dipolar fields of every atom's moment, an anion's too (without a sample's shape). Half the change in each element's spin–orbit energy is Ti −0.0018, V −0.0099, F −0.0004. That splits what two elements cause together equally between them, and would add up to the first part if second order were exact.", "The anisotropy field 2|K|/M would be 0.141 T, but no field, magnetic hardness or energy product is given as a value, since K's sign isn't settled."]}, "run_times": {"this_property": ["r²SCAN single point with force-theorem magnetic anisotropy (8 atoms, 5×5×5 k-mesh, spin-polarised): 20 s on 4 vCPUs (AMD EPYC).", "r²SCAN single point with force-theorem magnetic anisotropy (8 atoms, 5×5×5 k-mesh, 10×10×10 k-mesh for the non-self-consistent bands, spin-polarised): 21 s on 16 vCPUs (AMD EPYC).", "pymatgen, Ewald sums of magnetic dipoles: 1 s on 4 vCPUs (AMD EPYC).", "Together these used 7.0 vCPU-minutes."]}}